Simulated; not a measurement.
{"material": "amorphous Sm₂O₃ on GaN", "family": "amorphous insulators on GaN and silicon carbide", "design": {"channel": "GaN", "host": "Sm", "guest": null, "share": 0.1, "nitrogen": 0}, "what": "one periodic stack of amorphous Sm₂O₃ and GaN(0001), with two interfaces", "formula": "Ga120Sm40H18N120O69", "method": "Quenched from the melt with the learned potential PET-MAD, and partly relaxed in r²SCAN (our DFT code) with the channel's inner planes held. The barriers use this stack's line-up, HSE06 edges for the channel, and dielectric-dependent PBE0 edges for the vibrating glass. The channel is two mirrored halves, whose backs are capped with hydrogen and face each other across a gap.", "check_against_measurements": {"summary": "Barriers for holes were compared with 18 photoemission values from three groups, mostly of simple oxides on GaN. A change of insulator within one group's values was 0.63 eV off, against 1.03 eV for predicting no change, but among the metal oxides alone it was hardly better than predicting no change. Barriers for electrons failed the same check (1.6 eV off, no better than no change), and oxynitrides, the interface's own dipole and the other properties are unchecked.", "properties": {"barrier for holes": {"bar": "missed, with an error in a change of 0.63 eV, where 0.5 was allowed and predicting no change gives 1.03", "least_change_taken_as_resolved": "0.65 eV"}}, "failed": {"barrier for electrons": "an error in a change of 1.63 eV, against a bar of 0.50 and 1.60 for predicting no change"}}, "known_limit": "Against 12 measured cases on GaN and SiC, ten of this method's conduction edges were within about 0.8 eV, as often high as low. MgO's was about 3 eV too low, and that of an oxide of Al and Ti 1.5 eV too high. So a change in the barrier for electrons between insulators was no better than predicting none. Where our DFT code holds a lanthanide's 4f shell in the core, it uses pslibrary's PAW files with an added f projector. That projector was set by agreement with VASP, so a repeat in VASP isn't wholly independent.", "caveats": ["The learned potential treated Sm as Y. DFT has Sm with its 4f shell in the core, so the edges leave out any 4f levels.", "By our own rule, a cell is partly crystallised if its cations' strongest Bragg peak is over half a perfect crystal's. Glassy ones have 0.15 to 0.4 of it, and some lie between.", "The hybrid's gaps of these glasses can miss those of real films by about 2 eV either way. Silica's is 9.9 eV against a measured 8.9 (Afanas'ev and Stesmans, 2000), and MgO's barriers on GaN are 2.3 eV for holes and 0.1 for electrons, against a measured 1.2 and 2.8 (Supardan and colleagues, 2019)."], "quench_ps": 13.8, "partly_crystallised": false, "strongest_bragg_peak_of_the_cations": 0.485, "barriers_ev": {"electrons": 0.8, "holes": 1.058}, "r2scan_gap_at_one_k_point_ev": 2.385, "largest_force_left_ev_angstrom": 0.303, "structure_from_learned_potential": {"lattice_angstrom": [[9.567, 5.524, 0.0], [-9.567, 5.524, 0.0], [0.0, 0.0, 45.814]], "sites_fractional": [["Ga", 0.015, 0.5097, 0.6121], ["Ga", 0.1695, 0.8458, 0.6138], ["Ga", 0.9998, 0.0078, 0.6136], ["Ga", 0.166, 0.3354, 0.6123], ["Ga", 0.3389, 0.6713, 0.6035], ["Ga", 0.3399, 0.1775, 0.6158], ["Ga", 0.513, 0.5073, 0.6163], ["Ga", 0.6712, 0.838, 0.6142], ["Ga", 0.493, 0.9952, 0.6124], ["Ga", 0.677, 0.3386, 0.613], ["Ga", 0.844, 0.6697, 0.612], ["Ga", 0.8283, 0.1677, 0.612], ["N", 0.1757, 0.6809, 0.5972], ["N", 0.3349, 0.01, 0.599], ["N", 0.1719, 0.1716, 0.5992], ["N", 0.3402, 0.5026, 0.5996], ["N", 0.5075, 0.8363, 0.5969], ["N", 0.5073, 0.3405, 0.6002], ["N", 0.6735, 0.6713, 0.5998], ["N", 0.8332, 0.003, 0.5983], ["N", 0.6606, 0.1647, 0.5984], ["N", 0.8439, 0.5036, 0.5979], ["N", 0.0037, 0.8421, 0.5986], ["N", 0.9998, 0.3356, 0.5984], ["Ga", 0.1656, 0.6686, 0.5546], ["Ga", 0.3333, 0.0018, 0.5565], ["Ga", 0.1676, 0.1663, 0.5565], ["Ga", 0.3347, 0.4978, 0.5555], ["Ga", 0.5036, 0.8361, 0.5545], ["Ga", 0.5006, 0.3337, 0.557], ["Ga", 0.6672, 0.6671, 0.5568], ["Ga", 0.8336, 0.0001, 0.5561], ["Ga", 0.6658, 0.1667, 0.556], ["Ga", 0.8342, 0.5002, 0.5558], ["Ga", 0.0005, 0.8349, 0.5562], ["Ga", 0.9995, 0.3332, 0.5559], ["N", 0.0, 0.5, 0.5418], ["N", 0.1667, 0.8333, 0.5418], ["N", 0.0, 0.0, 0.5418], ["N", 0.1667, 0.3333, 0.5418], ["N", 0.3333, 0.6667, 0.5418], ["N", 0.3333, 0.1667, 0.5418], ["N", 0.5, 0.5, 0.5418], ["N", 0.6667, 0.8333, 0.5418], ["N", 0.5, 0.0, 0.5418], ["N", 0.6667, 0.3333, 0.5418], ["N", 0.8333, 0.6667, 0.5418], ["N", 0.8333, 0.1667, 0.5418], ["Ga", 0.0, 0.5, 0.499], ["Ga", 0.1667, 0.8333, 0.499], ["Ga", 0.0, 0.0, 0.499], ["Ga", 0.1667, 0.3333, 0.499], ["Ga", 0.3333, 0.6667, 0.499], ["Ga", 0.3333, 0.1667, 0.499], ["Ga", 0.5, 0.5, 0.499], ["Ga", 0.6667, 0.8333, 0.499], ["Ga", 0.5, 0.0, 0.499], ["Ga", 0.6667, 0.3333, 0.499], ["Ga", 0.8333, 0.6667, 0.499], ["Ga", 0.8333, 0.1667, 0.499], ["N", 0.1667, 0.6667, 0.4851], ["N", 0.3333, 1.0, 0.4851], ["N", 0.1667, 0.1667, 0.4851], ["N", 0.3333, 0.5, 0.4851], ["N", 0.5, 0.8333, 0.4851], ["N", 0.5, 0.3333, 0.4851], ["N", 0.6667, 0.6667, 0.4851], ["N", 0.8333, 1.0, 0.4851], ["N", 0.6667, 0.1667, 0.4851], ["N", 0.8333, 0.5, 0.4851], ["N", 0.0, 0.8333, 0.4851], ["N", 1.0, 0.3333, 0.4851], ["Ga", 0.1667, 0.6667, 0.4424], ["Ga", 0.3333, 1.0, 0.4424], ["Ga", 0.1667, 0.1667, 0.4424], ["Ga", 0.3333, 0.5, 0.4424], ["Ga", 0.5, 0.8333, 0.4424], ["Ga", 0.5, 0.3333, 0.4424], ["Ga", 0.6667, 0.6667, 0.4424], ["Ga", 0.8333, 1.0, 0.4424], ["Ga", 0.6667, 0.1667, 0.4424], ["Ga", 0.8333, 0.5, 0.4424], ["Ga", 0.0, 0.8333, 0.4424], ["Ga", 1.0, 0.3333, 0.4424], ["N", 0.0, 0.5, 0.4284], ["N", 0.1667, 0.8333, 0.4284], ["N", 0.0, 0.0, 0.4284], ["N", 0.1667, 0.3333, 0.4284], ["N", 0.3333, 0.6667, 0.4284], ["N", 0.3333, 0.1667, 0.4284], ["N", 0.5, 0.5, 0.4284], ["N", 0.6667, 0.8333, 0.4284], ["N", 0.5, 0.0, 0.4284], ["N", 0.6667, 0.3333, 0.4284], ["N", 0.8333, 0.6667, 0.4284], ["N", 0.8333, 0.1667, 0.4284], ["Ga", 0.0, 0.5, 0.3857], ["Ga", 0.1667, 0.8333, 0.3857], ["Ga", 0.0, 0.0, 0.3857], ["Ga", 0.1667, 0.3333, 0.3857], ["Ga", 0.3333, 0.6667, 0.3857], ["Ga", 0.3333, 0.1667, 0.3857], ["Ga", 0.5, 0.5, 0.3857], ["Ga", 0.6667, 0.8333, 0.3857], ["Ga", 0.5, 0.0, 0.3857], ["Ga", 0.6667, 0.3333, 0.3857], ["Ga", 0.8333, 0.6667, 0.3857], ["Ga", 0.8333, 0.1667, 0.3857], ["N", 0.1667, 0.6667, 0.3717], ["N", 0.3333, 1.0, 0.3717], ["N", 0.1667, 0.1667, 0.3717], ["N", 0.3333, 0.5, 0.3717], ["N", 0.5, 0.8333, 0.3717], ["N", 0.5, 0.3333, 0.3717], ["N", 0.6667, 0.6667, 0.3717], ["N", 0.8333, 1.0, 0.3717], ["N", 0.6667, 0.1667, 0.3717], ["N", 0.8333, 0.5, 0.3717], ["N", 0.0, 0.8333, 0.3717], ["N", 1.0, 0.3333, 0.3717], ["H", 0.3333, 1.0, 0.3494], ["H", 0.1667, 0.1667, 0.3494], ["H", 0.3333, 0.5, 0.3494], ["H", 0.5, 0.8333, 0.3494], ["H", 0.6667, 0.6667, 0.3494], ["H", 0.6667, 0.1667, 0.3494], ["H", 0.8333, 0.5, 0.3494], ["H", 0.0, 0.8333, 0.3494], ["H", 1.0, 0.3333, 0.3494], ["Ga", 0.9918, 0.4982, 0.9981], ["Ga", 0.173, 0.8314, 0.0006], ["Ga", 0.001, 0.9997, 0.0003], ["Ga", 0.1688, 0.3404, 0.9995], ["Ga", 0.3335, 0.6649, 0.0006], ["Ga", 0.3234, 0.1612, 0.9983], ["Ga", 0.4996, 0.4919, 0.9986], ["Ga", 0.662, 0.8301, 0.0097], ["Ga", 0.505, 1.0, 0.9989], ["Ga", 0.6604, 0.327, 0.9996], ["Ga", 0.8365, 0.6755, 1.0], ["Ga", 0.8365, 0.1633, 0.9978], ["N", 0.1637, 0.6603, 0.0138], ["N", 0.3378, 0.0015, 0.0133], ["N", 0.1626, 0.1693, 0.0141], ["N", 0.3385, 0.5009, 0.0141], ["N", 0.4968, 0.8327, 0.0159], ["N", 0.4935, 0.3254, 0.0139], ["N", 0.6636, 0.6626, 0.0143], ["N", 0.8323, 0.9965, 0.0147], ["N", 0.6714, 0.166, 0.0134], ["N", 0.8255, 0.5011, 0.0133], ["N", 0.0062, 0.8354, 0.0142], ["N", 0.9975, 0.3334, 0.0128], ["Ga", 0.1656, 0.6652, 0.0564], ["Ga", 0.3343, 0.0011, 0.0561], ["Ga", 0.1671, 0.1678, 0.0564], ["Ga", 0.3341, 0.4998, 0.0564], ["Ga", 0.4972, 0.8336, 0.0582], ["Ga", 0.4989, 0.3318, 0.0562], ["Ga", 0.6661, 0.6632, 0.0576], ["Ga", 0.8357, 0.0025, 0.0577], ["Ga", 0.6677, 0.1668, 0.056], ["Ga", 0.8325, 0.4996, 0.056], ["Ga", 0.0012, 0.8337, 0.0567], ["Ga", 0.9998, 0.3337, 0.0558], ["N", 0.0, 0.5, 0.0707], ["N", 0.1667, 0.8333, 0.0707], ["N", 0.0, 0.0, 0.0707], ["N", 0.1667, 0.3333, 0.0707], ["N", 0.3333, 0.6667, 0.0707], ["N", 0.3333, 0.1667, 0.0707], ["N", 0.5, 0.5, 0.0707], ["N", 0.6667, 0.8333, 0.0707], ["N", 0.5, 0.0, 0.0707], ["N", 0.6667, 0.3333, 0.0707], ["N", 0.8333, 0.6667, 0.0707], ["N", 0.8333, 0.1667, 0.0707], ["Ga", 0.0, 0.5, 0.1134], ["Ga", 0.1667, 0.8333, 0.1134], ["Ga", 0.0, 0.0, 0.1134], ["Ga", 0.1667, 0.3333, 0.1134], ["Ga", 0.3333, 0.6667, 0.1134], ["Ga", 0.3333, 0.1667, 0.1134], ["Ga", 0.5, 0.5, 0.1134], ["Ga", 0.6667, 0.8333, 0.1134], ["Ga", 0.5, 0.0, 0.1134], ["Ga", 0.6667, 0.3333, 0.1134], ["Ga", 0.8333, 0.6667, 0.1134], ["Ga", 0.8333, 0.1667, 0.1134], ["N", 0.1667, 0.6667, 0.1274], ["N", 0.3333, 1.0, 0.1274], ["N", 0.1667, 0.1667, 0.1274], ["N", 0.3333, 0.5, 0.1274], ["N", 0.5, 0.8333, 0.1274], ["N", 0.5, 0.3333, 0.1274], ["N", 0.6667, 0.6667, 0.1274], ["N", 0.8333, 1.0, 0.1274], ["N", 0.6667, 0.1667, 0.1274], ["N", 0.8333, 0.5, 0.1274], ["N", 0.0, 0.8333, 0.1274], ["N", 1.0, 0.3333, 0.1274], ["Ga", 0.1667, 0.6667, 0.1701], ["Ga", 0.3333, 1.0, 0.1701], ["Ga", 0.1667, 0.1667, 0.1701], ["Ga", 0.3333, 0.5, 0.1701], ["Ga", 0.5, 0.8333, 0.1701], ["Ga", 0.5, 0.3333, 0.1701], ["Ga", 0.6667, 0.6667, 0.1701], ["Ga", 0.8333, 1.0, 0.1701], ["Ga", 0.6667, 0.1667, 0.1701], ["Ga", 0.8333, 0.5, 0.1701], ["Ga", 0.0, 0.8333, 0.1701], ["Ga", 1.0, 0.3333, 0.1701], ["N", 0.0, 0.5, 0.184], ["N", 0.1667, 0.8333, 0.184], ["N", 0.0, 0.0, 0.184], ["N", 0.1667, 0.3333, 0.184], ["N", 0.3333, 0.6667, 0.184], ["N", 0.3333, 0.1667, 0.184], ["N", 0.5, 0.5, 0.184], ["N", 0.6667, 0.8333, 0.184], ["N", 0.5, 0.0, 0.184], ["N", 0.6667, 0.3333, 0.184], ["N", 0.8333, 0.6667, 0.184], ["N", 0.8333, 0.1667, 0.184], ["Ga", 0.0, 0.5, 0.2268], ["Ga", 0.1667, 0.8333, 0.2268], ["Ga", 0.0, 0.0, 0.2268], ["Ga", 0.1667, 0.3333, 0.2268], ["Ga", 0.3333, 0.6667, 0.2268], ["Ga", 0.3333, 0.1667, 0.2268], ["Ga", 0.5, 0.5, 0.2268], ["Ga", 0.6667, 0.8333, 0.2268], ["Ga", 0.5, 0.0, 0.2268], ["Ga", 0.6667, 0.3333, 0.2268], ["Ga", 0.8333, 0.6667, 0.2268], ["Ga", 0.8333, 0.1667, 0.2268], ["N", 0.1667, 0.6667, 0.2407], ["N", 0.3333, 1.0, 0.2407], ["N", 0.1667, 0.1667, 0.2407], ["N", 0.3333, 0.5, 0.2407], ["N", 0.5, 0.8333, 0.2407], ["N", 0.5, 0.3333, 0.2407], ["N", 0.6667, 0.6667, 0.2407], ["N", 0.8333, 1.0, 0.2407], ["N", 0.6667, 0.1667, 0.2407], ["N", 0.8333, 0.5, 0.2407], ["N", 0.0, 0.8333, 0.2407], ["N", 1.0, 0.3333, 0.2407], ["H", 0.3333, 1.0, 0.263], ["H", 0.1667, 0.1667, 0.263], ["H", 0.3333, 0.5, 0.263], ["H", 0.5, 0.8333, 0.263], ["H", 0.6667, 0.6667, 0.263], ["H", 0.6667, 0.1667, 0.263], ["H", 0.8333, 0.5, 0.263], ["H", 0.0, 0.8333, 0.263], ["H", 1.0, 0.3333, 0.263], ["O", 0.589, 0.1848, 0.7692], ["O", 0.4772, 0.0905, 0.9106], ["Sm", 0.8545, 0.9304, 0.7415], ["Sm", 0.3275, 0.4122, 0.682], ["O", 0.7672, 0.03, 0.7721], ["Sm", 0.173, 0.4677, 0.8629], ["O", 0.6343, 0.3042, 0.9594], ["Sm", 0.7874, 0.6991, 0.8108], ["O", 0.0467, 0.7499, 0.8184], ["O", 0.1932, 0.8302, 0.9606], ["O", 0.5285, 0.5139, 0.6573], ["Sm", 0.5526, 0.3003, 0.8024], ["O", 0.4299, 0.8616, 0.7094], ["O", 0.1605, 0.3415, 0.6519], ["O", 0.8584, 0.7347, 0.7637], ["O", 0.2855, 0.2799, 0.904], ["O", 0.799, 0.1513, 0.6515], ["O", 0.0962, 0.6363, 0.7681], ["O", 0.3646, 0.6856, 0.9614], ["Sm", 0.9545, 0.1621, 0.8003], ["O", 0.2098, 0.0229, 0.8499], ["O", 0.5143, 0.4758, 0.9585], ["O", 0.0229, 0.2948, 0.8986], ["O", 0.1546, 0.2263, 0.7072], ["O", 0.7267, 0.0221, 0.9021], ["Sm", 0.1502, 0.0135, 0.6795], ["O", 0.8366, 0.7174, 0.9603], ["Sm", 0.7754, 0.2035, 0.7417], ["Sm", 0.5931, 0.6355, 0.8727], ["Sm", 0.7499, 0.5179, 0.9375], ["O", 0.5101, 0.2483, 0.8502], ["O", 0.584, 0.5098, 0.7879], ["O", 0.9092, 0.9345, 0.8192], ["Sm", 0.065, 0.7941, 0.7411], ["O", 0.7087, 0.3516, 0.6525], ["O", 0.9557, 0.8643, 0.7079], ["O", 0.0781, 0.5516, 0.6502], ["Sm", 0.9756, 0.201, 0.6789], ["Sm", 0.6217, 0.929, 0.8105], ["O", 0.1859, 0.3757, 0.9596], ["O", 0.9344, 0.3547, 0.7092], ["Sm", 0.111, 0.4932, 0.7371], ["Sm", 0.2982, 0.2533, 0.8554], ["O", 0.3846, 0.4831, 0.8537], ["Sm", 0.2578, 0.738, 0.6746], ["Sm", 0.7702, 0.907, 0.9341], ["O", 0.6633, 0.8344, 0.6548], ["O", 0.5973, 0.7226, 0.8238], ["Sm", 0.0453, 0.8544, 0.9344], ["Sm", 0.3937, 0.0188, 0.8668], ["Sm", 0.6892, 0.1598, 0.9311], ["Sm", 0.0296, 0.7485, 0.8668], ["Sm", 0.7353, 0.4237, 0.8667], ["Sm", 0.3527, 0.8414, 0.9319], ["Sm", 0.2716, 0.7796, 0.8003], ["Sm", 0.4301, 0.0118, 0.742], ["Sm", 0.1191, 0.9843, 0.8064], ["O", 0.0896, 0.6645, 0.7086], ["Sm", 0.9026, 0.1001, 0.8715], ["O", 0.3491, 0.1973, 0.6573], ["Sm", 0.7462, 0.7196, 0.6779], ["O", 0.4465, 0.9224, 0.6495], ["O", 0.7914, 0.6521, 0.8579], ["O", 0.2917, 0.573, 0.7013], ["O", 0.5974, 0.1559, 0.7086], ["O", 0.7887, 0.1108, 0.8332], ["O", 0.1702, 0.8595, 0.654], ["O", 0.9556, 0.9714, 0.9044], ["O", 0.9406, 0.653, 0.9103], ["O", 0.9489, 0.4966, 0.9597], ["O", 0.0977, 0.2483, 0.8417], ["Sm", 0.6238, 0.9964, 0.6783], ["O", 0.9872, 0.9939, 0.9605], ["O", 0.2136, 0.8604, 0.8969], ["O", 0.7366, 0.5137, 0.7041], ["O", 0.3279, 0.2668, 0.8012], ["O", 0.8417, 0.1316, 0.9582], ["O", 0.5313, 0.9826, 0.9601], ["O", 0.6016, 0.4626, 0.8989], ["O", 0.2783, 0.1467, 0.959], ["O", 0.2484, 0.5967, 0.9042], ["O", 0.212, 0.5647, 0.8188], ["Sm", 0.3917, 0.5131, 0.8039], ["O", 0.3083, 0.5065, 0.76], ["Sm", 0.0149, 0.4865, 0.9168], ["Sm", 0.2588, 0.2188, 0.7457], ["O", 0.2426, 0.9349, 0.775], ["O", 0.8645, 0.663, 0.6515], ["O", 0.8037, 0.0546, 0.7114], ["O", 0.2626, 0.0391, 0.7224], ["Sm", 0.3796, 0.5405, 0.9336], ["Sm", 0.9814, 0.5088, 0.8071], ["Sm", 0.9023, 0.5089, 0.6778], ["O", 0.9948, 0.5242, 0.8606], ["O", 0.9565, 0.3385, 0.7744], ["O", 0.7675, 0.45, 0.8168], ["O", 0.9964, 0.0311, 0.6535], ["O", 0.4531, 0.8394, 0.7721], ["Sm", 0.4446, 0.2599, 0.9294], ["O", 0.7877, 0.3598, 0.9073], ["Sm", 0.6534, 0.5495, 0.7423], ["O", 0.4528, 0.3751, 0.7209], ["Sm", 0.5517, 0.303, 0.6845], ["Sm", 0.4466, 0.7058, 0.7348], ["Sm", 0.0974, 0.1912, 0.9333], ["O", 0.6482, 0.7282, 0.7242], ["O", 0.433, 0.9073, 0.8331], ["O", 0.584, 0.7186, 0.9144], ["O", 0.0555, 0.0783, 0.7679]]}, "structure_after_r2scan": {"lattice_angstrom": [[9.567, 5.524, 0.0], [-9.567, 5.524, 0.0], [0.0, 0.0, 45.814]], "sites_fractional": [["Ga", 0.0138, 0.5076, 0.6118], ["Ga", 0.166, 0.8463, 0.6128], ["Ga", 0.9952, 0.0045, 0.6124], ["Ga", 0.1657, 0.3334, 0.6099], ["Ga", 0.336, 0.6712, 0.6033], ["Ga", 0.3395, 0.1766, 0.6133], ["Ga", 0.5119, 0.5063, 0.6144], ["Ga", 0.6649, 0.8378, 0.6114], ["Ga", 0.4898, 0.9964, 0.6105], ["Ga", 0.6749, 0.3383, 0.6124], ["Ga", 0.838, 0.6686, 0.6116], ["Ga", 0.8274, 0.1676, 0.6103], ["N", 0.1727, 0.6801, 0.597], ["N", 0.3309, 0.0082, 0.5975], ["N", 0.1681, 0.1669, 0.5981], ["N", 0.3391, 0.5034, 0.5986], ["N", 0.5021, 0.8367, 0.5957], ["N", 0.5073, 0.3403, 0.5987], ["N", 0.671, 0.672, 0.5985], ["N", 0.8311, 0.0028, 0.5971], ["N", 0.659, 0.1653, 0.5976], ["N", 0.8433, 0.5045, 0.5981], ["N", 0.9987, 0.8392, 0.5979], ["N", 0.9993, 0.3355, 0.5974], ["Ga", 0.1652, 0.6686, 0.5546], ["Ga", 0.3325, 0.0014, 0.5557], ["Ga", 0.1668, 0.165, 0.5559], ["Ga", 0.3349, 0.4985, 0.5552], ["Ga", 0.5026, 0.8358, 0.5539], ["Ga", 0.5009, 0.3338, 0.5564], ["Ga", 0.6672, 0.6671, 0.5562], ["Ga", 0.8336, 0.0002, 0.5554], ["Ga", 0.6654, 0.1668, 0.5556], ["Ga", 0.8343, 0.5004, 0.5559], ["Ga", 0.9996, 0.8343, 0.5559], ["Ga", 0.9993, 0.3334, 0.5554], ["N", 0.0, 0.5, 0.5418], ["N", 0.1667, 0.8333, 0.5418], ["N", 0.0, 0.0, 0.5418], ["N", 0.1667, 0.3333, 0.5418], ["N", 0.3333, 0.6667, 0.5418], ["N", 0.3333, 0.1667, 0.5418], ["N", 0.5, 0.5, 0.5418], ["N", 0.6667, 0.8333, 0.5418], ["N", 0.5, 0.0, 0.5418], ["N", 0.6667, 0.3333, 0.5418], ["N", 0.8333, 0.6667, 0.5418], ["N", 0.8333, 0.1667, 0.5418], ["Ga", 0.0, 0.5, 0.499], ["Ga", 0.1667, 0.8333, 0.499], ["Ga", 0.0, 0.0, 0.499], ["Ga", 0.1667, 0.3333, 0.499], ["Ga", 0.3333, 0.6667, 0.499], ["Ga", 0.3333, 0.1667, 0.499], ["Ga", 0.5, 0.5, 0.499], ["Ga", 0.6667, 0.8333, 0.499], ["Ga", 0.5, 0.0, 0.499], ["Ga", 0.6667, 0.3333, 0.499], ["Ga", 0.8333, 0.6667, 0.499], ["Ga", 0.8333, 0.1667, 0.499], ["N", 0.1667, 0.6667, 0.4851], ["N", 0.3333, 1.0, 0.4851], ["N", 0.1667, 0.1667, 0.4851], ["N", 0.3333, 0.5, 0.4851], ["N", 0.5, 0.8333, 0.4851], ["N", 0.5, 0.3333, 0.4851], ["N", 0.6667, 0.6667, 0.4851], ["N", 0.8333, 1.0, 0.4851], ["N", 0.6667, 0.1667, 0.4851], ["N", 0.8333, 0.5, 0.4851], ["N", 0.0, 0.8333, 0.4851], ["N", 1.0, 0.3333, 0.4851], ["Ga", 0.1667, 0.6667, 0.4424], ["Ga", 0.3333, 1.0, 0.4424], ["Ga", 0.1667, 0.1667, 0.4424], ["Ga", 0.3333, 0.5, 0.4424], ["Ga", 0.5, 0.8333, 0.4424], ["Ga", 0.5, 0.3333, 0.4424], ["Ga", 0.6667, 0.6667, 0.4424], ["Ga", 0.8333, 1.0, 0.4424], ["Ga", 0.6667, 0.1667, 0.4424], ["Ga", 0.8333, 0.5, 0.4424], ["Ga", 0.0, 0.8333, 0.4424], ["Ga", 1.0, 0.3333, 0.4424], ["N", 0.0, 0.5, 0.4284], ["N", 0.1667, 0.8333, 0.4284], ["N", 0.0, 0.0, 0.4284], ["N", 0.1667, 0.3333, 0.4284], ["N", 0.3333, 0.6667, 0.4284], ["N", 0.3333, 0.1667, 0.4284], ["N", 0.5, 0.5, 0.4284], ["N", 0.6667, 0.8333, 0.4284], ["N", 0.5, 0.0, 0.4284], ["N", 0.6667, 0.3333, 0.4284], ["N", 0.8333, 0.6667, 0.4284], ["N", 0.8333, 0.1667, 0.4284], ["Ga", 0.0, 0.5, 0.3857], ["Ga", 0.1667, 0.8333, 0.3857], ["Ga", 0.0, 0.0, 0.3857], ["Ga", 0.1667, 0.3333, 0.3857], ["Ga", 0.3333, 0.6667, 0.3857], ["Ga", 0.3333, 0.1667, 0.3857], ["Ga", 0.5, 0.5, 0.3857], ["Ga", 0.6667, 0.8333, 0.3857], ["Ga", 0.5, 0.0, 0.3857], ["Ga", 0.6667, 0.3333, 0.3857], ["Ga", 0.8333, 0.6667, 0.3857], ["Ga", 0.8333, 0.1667, 0.3857], ["N", 0.1667, 0.6667, 0.3717], ["N", 0.3333, 1.0, 0.3717], ["N", 0.1667, 0.1667, 0.3717], ["N", 0.3333, 0.5, 0.3717], ["N", 0.5, 0.8333, 0.3717], ["N", 0.5, 0.3333, 0.3717], ["N", 0.6667, 0.6667, 0.3717], ["N", 0.8333, 1.0, 0.3717], ["N", 0.6667, 0.1667, 0.3717], ["N", 0.8333, 0.5, 0.3717], ["N", 0.0, 0.8333, 0.3717], ["N", 1.0, 0.3333, 0.3717], ["H", 0.3333, 1.0, 0.3494], ["H", 0.1667, 0.1667, 0.3494], ["H", 0.3333, 0.5, 0.3494], ["H", 0.5, 0.8333, 0.3494], ["H", 0.6667, 0.6667, 0.3494], ["H", 0.6667, 0.1667, 0.3494], ["H", 0.8333, 0.5, 0.3494], ["H", 0.0, 0.8333, 0.3494], ["H", 1.0, 0.3333, 0.3494], ["Ga", 0.9897, 0.4978, 0.9987], ["Ga", 0.1763, 0.8272, 1.0], ["Ga", 0.9986, 0.0007, 0.0006], ["Ga", 0.1677, 0.3381, 0.0006], ["Ga", 0.3301, 0.6598, 0.0014], ["Ga", 0.3209, 0.1536, 0.0002], ["Ga", 0.4962, 0.4901, 0.0007], ["Ga", 0.6587, 0.8267, 0.0123], ["Ga", 0.5111, 0.9971, 0.9987], ["Ga", 0.659, 0.3264, 0.0008], ["Ga", 0.8358, 0.6772, 0.0016], ["Ga", 0.8374, 0.1684, 0.0001], ["N", 0.1614, 0.6569, 0.0145], ["N", 0.3412, 0.9963, 0.0133], ["N", 0.1618, 0.1669, 0.0147], ["N", 0.336, 0.4977, 0.0154], ["N", 0.4934, 0.8291, 0.0168], ["N", 0.4903, 0.3215, 0.0146], ["N", 0.6617, 0.6604, 0.0159], ["N", 0.8293, 0.9958, 0.0151], ["N", 0.6704, 0.1659, 0.0143], ["N", 0.8237, 0.5014, 0.0141], ["N", 0.01, 0.8379, 0.0138], ["N", 0.9992, 0.336, 0.0141], ["Ga", 0.1651, 0.6649, 0.0565], ["Ga", 0.3349, 1.0, 0.056], ["Ga", 0.1669, 0.1677, 0.0567], ["Ga", 0.3336, 0.4995, 0.057], ["Ga", 0.4957, 0.8333, 0.0586], ["Ga", 0.4984, 0.3312, 0.0566], ["Ga", 0.6659, 0.6623, 0.0584], ["Ga", 0.8362, 0.003, 0.058], ["Ga", 0.6669, 0.1664, 0.0565], ["Ga", 0.8323, 0.4996, 0.0563], ["Ga", 0.0025, 0.8344, 0.0564], ["Ga", 0.0005, 0.3348, 0.0563], ["N", 0.0, 0.5, 0.0707], ["N", 0.1667, 0.8333, 0.0707], ["N", 0.0, 0.0, 0.0707], ["N", 0.1667, 0.3333, 0.0707], ["N", 0.3333, 0.6667, 0.0707], ["N", 0.3333, 0.1667, 0.0707], ["N", 0.5, 0.5, 0.0707], ["N", 0.6667, 0.8333, 0.0707], ["N", 0.5, 0.0, 0.0707], ["N", 0.6667, 0.3333, 0.0707], ["N", 0.8333, 0.6667, 0.0707], ["N", 0.8333, 0.1667, 0.0707], ["Ga", 0.0, 0.5, 0.1134], ["Ga", 0.1667, 0.8333, 0.1134], ["Ga", 0.0, 0.0, 0.1134], ["Ga", 0.1667, 0.3333, 0.1134], ["Ga", 0.3333, 0.6667, 0.1134], ["Ga", 0.3333, 0.1667, 0.1134], ["Ga", 0.5, 0.5, 0.1134], ["Ga", 0.6667, 0.8333, 0.1134], ["Ga", 0.5, 0.0, 0.1134], ["Ga", 0.6667, 0.3333, 0.1134], ["Ga", 0.8333, 0.6667, 0.1134], ["Ga", 0.8333, 0.1667, 0.1134], ["N", 0.1667, 0.6667, 0.1274], ["N", 0.3333, 1.0, 0.1274], ["N", 0.1667, 0.1667, 0.1274], ["N", 0.3333, 0.5, 0.1274], ["N", 0.5, 0.8333, 0.1274], ["N", 0.5, 0.3333, 0.1274], ["N", 0.6667, 0.6667, 0.1274], ["N", 0.8333, 1.0, 0.1274], ["N", 0.6667, 0.1667, 0.1274], ["N", 0.8333, 0.5, 0.1274], ["N", 0.0, 0.8333, 0.1274], ["N", 1.0, 0.3333, 0.1274], ["Ga", 0.1667, 0.6667, 0.1701], ["Ga", 0.3333, 1.0, 0.1701], ["Ga", 0.1667, 0.1667, 0.1701], ["Ga", 0.3333, 0.5, 0.1701], ["Ga", 0.5, 0.8333, 0.1701], ["Ga", 0.5, 0.3333, 0.1701], ["Ga", 0.6667, 0.6667, 0.1701], ["Ga", 0.8333, 1.0, 0.1701], ["Ga", 0.6667, 0.1667, 0.1701], ["Ga", 0.8333, 0.5, 0.1701], ["Ga", 0.0, 0.8333, 0.1701], ["Ga", 1.0, 0.3333, 0.1701], ["N", 0.0, 0.5, 0.184], ["N", 0.1667, 0.8333, 0.184], ["N", 0.0, 0.0, 0.184], ["N", 0.1667, 0.3333, 0.184], ["N", 0.3333, 0.6667, 0.184], ["N", 0.3333, 0.1667, 0.184], ["N", 0.5, 0.5, 0.184], ["N", 0.6667, 0.8333, 0.184], ["N", 0.5, 0.0, 0.184], ["N", 0.6667, 0.3333, 0.184], ["N", 0.8333, 0.6667, 0.184], ["N", 0.8333, 0.1667, 0.184], ["Ga", 0.0, 0.5, 0.2268], ["Ga", 0.1667, 0.8333, 0.2268], ["Ga", 0.0, 0.0, 0.2268], ["Ga", 0.1667, 0.3333, 0.2268], ["Ga", 0.3333, 0.6667, 0.2268], ["Ga", 0.3333, 0.1667, 0.2268], ["Ga", 0.5, 0.5, 0.2268], ["Ga", 0.6667, 0.8333, 0.2268], ["Ga", 0.5, 0.0, 0.2268], ["Ga", 0.6667, 0.3333, 0.2268], ["Ga", 0.8333, 0.6667, 0.2268], ["Ga", 0.8333, 0.1667, 0.2268], ["N", 0.1667, 0.6667, 0.2407], ["N", 0.3333, 1.0, 0.2407], ["N", 0.1667, 0.1667, 0.2407], ["N", 0.3333, 0.5, 0.2407], ["N", 0.5, 0.8333, 0.2407], ["N", 0.5, 0.3333, 0.2407], ["N", 0.6667, 0.6667, 0.2407], ["N", 0.8333, 1.0, 0.2407], ["N", 0.6667, 0.1667, 0.2407], ["N", 0.8333, 0.5, 0.2407], ["N", 0.0, 0.8333, 0.2407], ["N", 1.0, 0.3333, 0.2407], ["H", 0.3333, 1.0, 0.263], ["H", 0.1667, 0.1667, 0.263], ["H", 0.3333, 0.5, 0.263], ["H", 0.5, 0.8333, 0.263], ["H", 0.6667, 0.6667, 0.263], ["H", 0.6667, 0.1667, 0.263], ["H", 0.8333, 0.5, 0.263], ["H", 0.0, 0.8333, 0.263], ["H", 1.0, 0.3333, 0.263], ["O", 0.5816, 0.2157, 0.7668], ["O", 0.4901, 0.089, 0.914], ["Sm", 0.8559, 0.96, 0.7426], ["Sm", 0.3345, 0.4347, 0.6796], ["O", 0.7677, 0.0713, 0.7707], ["Sm", 0.1527, 0.4755, 0.8632], ["O", 0.6306, 0.2999, 0.9611], ["Sm", 0.7783, 0.7168, 0.8111], ["O", 0.0342, 0.7816, 0.8195], ["O", 0.1956, 0.8111, 0.9604], ["O", 0.5284, 0.5082, 0.6542], ["Sm", 0.5446, 0.3176, 0.8033], ["O", 0.4318, 0.8642, 0.7098], ["O", 0.1644, 0.3253, 0.6487], ["O", 0.8654, 0.7664, 0.7642], ["O", 0.2787, 0.2916, 0.9087], ["O", 0.8007, 0.1577, 0.6491], ["O", 0.1072, 0.6739, 0.7693], ["O", 0.361, 0.6714, 0.9631], ["Sm", 0.9603, 0.2145, 0.7988], ["O", 0.218, 0.0394, 0.8507], ["O", 0.5121, 0.4734, 0.9612], ["O", 0.9968, 0.3076, 0.8981], ["O", 0.1651, 0.2363, 0.7049], ["O", 0.7587, 0.0246, 0.9062], ["Sm", 0.1607, 0.0367, 0.6786], ["O", 0.8274, 0.7311, 0.9635], ["Sm", 0.77, 0.2449, 0.7379], ["Sm", 0.58, 0.6758, 0.8742], ["Sm", 0.7337, 0.5292, 0.9398], ["O", 0.5129, 0.2695, 0.8534], ["O", 0.5747, 0.5289, 0.7845], ["O", 0.8899, 0.964, 0.8217], ["Sm", 0.0777, 0.8305, 0.7421], ["O", 0.7094, 0.355, 0.6516], ["O", 0.9662, 0.8967, 0.7086], ["O", 0.0797, 0.5414, 0.6497], ["Sm", 0.9795, 0.2248, 0.6784], ["Sm", 0.6352, 0.9528, 0.8102], ["O", 0.1873, 0.3665, 0.9613], ["O", 0.9506, 0.3745, 0.7071], ["Sm", 0.1118, 0.5196, 0.7381], ["Sm", 0.3052, 0.2752, 0.8603], ["O", 0.377, 0.5044, 0.8555], ["Sm", 0.2577, 0.7486, 0.6738], ["Sm", 0.7292, 0.9028, 0.9451], ["O", 0.6406, 0.8383, 0.6509], ["O", 0.5851, 0.7352, 0.8236], ["Sm", 0.0586, 0.8784, 0.9382], ["Sm", 0.4038, 0.0343, 0.8689], ["Sm", 0.7181, 0.1885, 0.9296], ["Sm", 0.0272, 0.8168, 0.8697], ["Sm", 0.7344, 0.4658, 0.8681], ["Sm", 0.3701, 0.8313, 0.9303], ["Sm", 0.2735, 0.8068, 0.8042], ["Sm", 0.431, 0.0198, 0.7431], ["Sm", 0.119, 0.0246, 0.8074], ["O", 0.0887, 0.6876, 0.7085], ["Sm", 0.904, 0.0946, 0.8675], ["O", 0.3542, 0.1953, 0.6536], ["Sm", 0.7895, 0.7998, 0.6748], ["O", 0.4341, 0.929, 0.6474], ["O", 0.7819, 0.6926, 0.8605], ["O", 0.2885, 0.5854, 0.701], ["O", 0.5818, 0.1539, 0.7067], ["O", 0.7917, 0.152, 0.8334], ["O", 0.1528, 0.8583, 0.6524], ["O", 0.0104, 0.9906, 0.8984], ["O", 0.9286, 0.6784, 0.9115], ["O", 0.9383, 0.4949, 0.9609], ["O", 0.1002, 0.2588, 0.8419], ["Sm", 0.6177, 0.008, 0.6768], ["O", 0.9727, 0.0013, 0.9611], ["O", 0.2208, 0.8653, 0.8975], ["O", 0.746, 0.4576, 0.7137], ["O", 0.3225, 0.2857, 0.8038], ["O", 0.8565, 0.1578, 0.9608], ["O", 0.5668, 0.9727, 0.9617], ["O", 0.5808, 0.4956, 0.901], ["O", 0.2686, 0.1098, 0.9614], ["O", 0.2489, 0.6052, 0.9045], ["O", 0.1988, 0.5748, 0.818], ["Sm", 0.3827, 0.5302, 0.8048], ["O", 0.2875, 0.4861, 0.7588], ["Sm", 0.0193, 0.5331, 0.9166], ["Sm", 0.273, 0.2604, 0.7466], ["O", 0.254, 0.9729, 0.7786], ["O", 0.8452, 0.6651, 0.6515], ["O", 0.8021, 0.0721, 0.7092], ["O", 0.2667, 0.0532, 0.7226], ["Sm", 0.3711, 0.5208, 0.9319], ["Sm", 0.9736, 0.5459, 0.8085], ["Sm", 0.9026, 0.5248, 0.6771], ["O", 0.9843, 0.5462, 0.8607], ["O", 0.9421, 0.3786, 0.7732], ["O", 0.7547, 0.4893, 0.8177], ["O", 0.9692, 0.0057, 0.6526], ["O", 0.4488, 0.8391, 0.7737], ["Sm", 0.4348, 0.2467, 0.9331], ["O", 0.7794, 0.3886, 0.9083], ["Sm", 0.6734, 0.5686, 0.7405], ["O", 0.4632, 0.4128, 0.7182], ["Sm", 0.5461, 0.3111, 0.6834], ["Sm", 0.4521, 0.7063, 0.7349], ["Sm", 0.059, 0.1936, 0.9317], ["O", 0.6618, 0.7497, 0.7204], ["O", 0.4502, 0.9231, 0.8361], ["O", 0.5482, 0.7484, 0.9175], ["O", 0.0564, 0.1159, 0.768]]}, "definitions": "The barrier for holes is the channel's valence edge less the insulator's, and that for electrons is the insulator's conduction edge less the channel's. By our own rule, the glass's valence edge passes over one filled level for every 20 anions, which in oxides usually puts it 0.2 to 0.7 eV under the highest, and with nitrogen can put it further. Its conduction edge passes over up to as many empty levels that are spread over fewer than ten atoms.", "run_times": ["r²SCAN and HSE06 on the channel's crystal in our DFT code (4 atoms): 11 s on 16 vCPUs (Intel Xeon).", "melt, quench and vibrations of the glass with PET-MAD, 6 runs (95 atoms): 1,280 to 1,773 s each on 4 vCPUs (AMD EPYC).", "r²SCAN relaxation of the glass in our DFT code, 6 runs (95 atoms): 160 to 521 s each on 16 vCPUs (AMD EPYC, Intel Xeon).", "levels of the glass in our DFT code, once with HSE06 and twice with dielectric-dependent PBE0, 6 runs (95 atoms): 225 to 435 s each on 16 vCPUs (AMD EPYC, Intel Xeon).", "melt and quench of the insulator on the channel with PET-MAD, 10 runs (277 atoms): 1,149 to 1,842 s each on 16 vCPUs (AMD EPYC).", "r²SCAN relaxation of the stack in our DFT code, 10 runs (367 atoms): 485 to 1,009 s each on 16 vCPUs (AMD EPYC, Intel Xeon)."]}